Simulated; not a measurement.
{"formula": "MgCuP", "space_group": "P6_3mc", "property": "band gap", "method": {"name": "HSE06, without phonons or spin–orbit coupling, but for the values that name the coupling", "program": "dft", "known_error": "In our tests on 80 compounds of Cu or Ag, HSE06 missed the measured gap by 0.35 eV on average, and was usually too narrow."}, "caution": "The crystal's structure or ground state is in some doubt; see the notes after the results.", "values": {"band_gap_eV": 1.0, "gap_type": "indirect", "valence_top_at": "Γ", "conduction_bottom_at": "K", "least_direct_gap_eV": 1.21, "least_direct_gap_at": "Γ", "band_gap_with_spin_orbit_eV": 0.98}, "structure": {"cell": {"a": 3.955, "c": 6.577}, "sites": [["Mg", "2a", 0, 0, 0], ["Cu", "2b", "1/3", "2/3", 0.2012], ["P", "2b", "1/3", "2/3", 0.8003]], "relaxed_in": "r²SCAN", "starting_structure": "a calculated one from the Open Quantum Materials Database"}, "ground_state": {"method": "r²SCAN", "program": "dft", "energy_above_hull_meV_per_atom": 48, "band_gap_eV": 0.71, "magnetic_order": "none"}, "notes_on_the_results": {"notes": ["The gap with spin–orbit coupling is HSE06's, less the 0.02 eV that the coupling takes from the gap in r²SCAN on this structure.", "The remaining notes are on the crystal's structure and ground state.", "The crystal lies 48 meV per atom above another structure of this formula, one from the Materials Project in space group Pnma."]}, "run_times": {"this_property": ["HSE06 single point with band energies (6 atoms, 196 k-points, bands at 4 k-points): 27 s on 16 vCPUs (Intel Xeon).", "r²SCAN+SOC single point with band energies (6 atoms, 196 k-points, with a search for the band edges over many further k-points): 23 s on 16 vCPUs (Intel Xeon).", "Together these used 13 vCPU-minutes.", "Of these, the runs added for a study of the band edges with spin–orbit coupling (methods run: r²SCAN+SOC) used 6.1 vCPU-minutes.", "A calculation may also rest on runs that weren't added for it."]}}